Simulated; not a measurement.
{"formula": "ZrO2", "space_group": "P2_1/c", "property": "a dopant's or impurity's charge states, levels and formation energy", "of": {"defect": "Cr on Zr's site"}, "series": ["Guests on Zr's site in ZrO2 (P2_1/c)", "Cr on Zr's site in different crystals"], "results": {"r²SCAN": {"method": {"name": "r²SCAN supercell at one k-point, searched from several starting structures in PBEsol, corrected for its size, and set against HSE06's band edges, with the energies of the states that are stable or nearly so from a larger supercell of 144 atoms", "program": "VASP 6.6.1 for the supercells and the alignment of the band edges, and our DFT code for the host's permittivities, gap in HSE06 and competing phases, with our own scripts for the search, the relaxations and the size correction", "known_error": "As it's run here, against 45 measured levels of 3d metals on a site (19 in Si or Ge), this method was 0.21 eV off on average, or 17% of the gap (101% at worst), and mostly too high, where guessing mid-gap is 24% off. Any that it didn't find in the gap (8) count as at its edge. That missed our pass mark, since it often mistook the change from one guest to another. As it's run here, 30 levels of 3d metals were 0.19 eV from measured ones on average, or 22% of their mean depth, and mostly too high. Any that it didn't find in the gap (1) count as at its edge. The tests of the method as it's run here weren't blind: the calculation, and our rules for which values count, were refined after results on those cases had been seen, though nothing was fitted to them. With earlier builds and no larger supercell, a blind test passed our mark on 28 levels of Ti to Cu, nearly all in tetrahedral semiconductors, whose depths were 0.18 eV from measured ones on average (21% of the mean depth), though both in gaps of over 3.5 eV were 0.8 eV too high. Formation energies were checked only for 8 interstitial 3d metals in Si, and were 0.43 eV (16%) from measured ones on average, and mostly too low.", "formation_energies": "They are VASP's, all lowered by 0.03 eV, which is our DFT code's difference from it on single points at a charge of −1, each with its own elements. That is because VASP's PAW files here are lighter."}, "values": {"host_band_gap_in_HSE06_eV": 5.21, "stable_charges": [2, 1, 0, -1, -2], "transition_levels": [{"charges": "+2/+1", "above_valence_band_eV": 0.99, "below_conduction_band_eV": 4.22}, {"charges": "+1/0", "above_valence_band_eV": 1.32, "below_conduction_band_eV": 3.88}, {"charges": "0/-1", "above_valence_band_eV": 1.92, "below_conduction_band_eV": 3.29}, {"charges": "-1/-2", "above_valence_band_eV": 4.67, "below_conduction_band_eV": 0.54}], "formation_energy_with_fermi_level_at_valence_band_top_eV": {"+2": -0.8, "+1": 0.19, "0": 1.51, "-1": 3.43, "-2": 8.1}, "formation_energy_with_fermi_level_in_mid_gap_eV": 0.83, "growth_for_these_energies": {"favours_the_defect": "most", "chemical_potentials_from_elements_at_0_K_eV": {"Cr": -4.49, "Zr": -9.04}, "in_equilibrium_with": ["O₂ gas at 1000 K and 1 bar", "solid Cr₂O₃ from the Materials Project"]}, "unpaired_electrons": {"+2": 0, "+1": 1, "0": 2, "-1": 3, "-2": 4}, "capture_of_a_carrier": {"charge_before": 0, "captures": "electron", "zero_phonon_line_eV": 3.29, "relaxation_energy_eV": 1.08, "mean_phonon_energy_meV": 73, "huang_rhys_factor": 14.7, "classical_barrier_to_nonradiative_capture_eV": 1.13, "emission_peak_if_radiative_eV": 2.21, "emission_width_at_300_K_eV": 0.7}}, "bader_charges": {"method": "Bader's partition of r²SCAN's density in our DFT code, on VASP's structures and spins, in units of e. They are usually much smaller than formal charges.", "by_the_cell's_charge": {"+2": {"guest": 2.28, "atom_that_it_replaces": 2.69, "nearest_neighbours": [{"element": "O", "count": 5, "mean_charge": -1.06, "in_the_perfect_crystal": -1.34}]}, "+1": {"guest": 2.18, "atom_that_it_replaces": 2.69, "nearest_neighbours": [{"element": "O", "count": 5, "mean_charge": -1.15, "in_the_perfect_crystal": -1.34}]}, "0": {"guest": 2.06, "atom_that_it_replaces": 2.69, "nearest_neighbours": [{"element": "O", "count": 4, "mean_charge": -1.22, "in_the_perfect_crystal": -1.33}]}, "−1": {"guest": 1.88, "atom_that_it_replaces": 2.69, "nearest_neighbours": [{"element": "O", "count": 6, "mean_charge": -1.31, "in_the_perfect_crystal": -1.34}]}, "−2": {"guest": 1.49, "atom_that_it_replaces": 2.69, "nearest_neighbours": [{"element": "O", "count": 4, "mean_charge": -1.34, "in_the_perfect_crystal": -1.34}]}}}, "second_code": {"method": "Our DFT code repeated the stable states in r²SCAN as single points on VASP's structures and spins, with its own PAW files and its own energies of the elements. It then searched each for a lower electronic state, with the spin free and the atoms held. The structures, the band edges, any change in a larger supercell and any hydrogen-like estimate are taken from the first calculation, so those aren't checked.", "levels_above_valence_band": {"(+2/+1)": {"VASP_eV": 0.99, "dft_eV": 0.99, "difference_as_percent_of_the_gap": 0.0}, "(+1/0)": {"VASP_eV": 1.32, "dft_eV": 1.33, "difference_as_percent_of_the_gap": 0.1}, "(0/−1)": {"VASP_eV": 1.92, "dft_eV": 1.91, "difference_as_percent_of_the_gap": -0.2}, "(−1/−2)": {"VASP_eV": 4.67, "dft_eV": 4.66, "difference_as_percent_of_the_gap": -0.2}}, "formation_energy_from_the_elements_in_mid_gap": {"VASP_eV": 5.41, "dft_eV": 5.39, "difference_as_percent": -0.5}, "search_by_charge": {"+2": "It found no state more than 0.05 eV lower.", "+1": "It found no state more than 0.05 eV lower.", "0": "It found no state more than 0.05 eV lower.", "−1": "It found no state more than 0.05 eV lower.", "−2": "It found no state more than 0.05 eV lower."}}, "g0w0": {"method": "Our DFT code ran G₀W₀ from r²SCAN, without spin–orbit coupling, on the host's own cell, with a k-mesh of 3×3×3, and on the defect's closed shells, with the supercell's 72 sites and one k-point. A closed shell's quasiparticle gives the level with the atoms held, and our own code corrects that for the cell's size, taking its charge as a point. VASP's energy of the relaxation that follows is added where an electron leaves, and subtracted where one arrives. A level that takes several electrons at once is the mean of its steps. These levels weren't converged in the cell's size or checked against measurements, and a d or f level can depend strongly on the functional from which G₀W₀ starts.", "host's_gap_eV": 5.5, "levels": {"(+2/+1)": {"r²SCAN's_level_as_percent_of_HSE06's_gap": 19, "G₀W₀'s_level_above_its_valence_band_eV": 0.92, "as_percent_of_its_gap": 17, "steps": [{"from_charge": 2, "to_charge": 1, "G₀W₀'s_level_with_the_atoms_held_eV": 1.92, "r²SCAN's_relaxation_energy_eV": 0.93, "change_in_a_larger_supercell_eV": -0.07}]}}}}, "HSE06": {"method": {"name": "HSE06 supercell at one k-point, with the atoms relaxed from where r²SCAN left them after a search in PBEsol, and corrected for its size, with r²SCAN's changes of energy in a larger supercell of 144 atoms", "program": "Our DFT code, after the semilocal runs in VASP 6.6.1, with our own scripts for the search, the relaxations and the size correction", "known_error": "As it's run here, against 45 measured levels of 3d metals on a site (19 in Si or Ge), this method was 0.18 eV off on average, or 16% of the gap (101% at worst), where guessing mid-gap is 24% off. Any that it didn't find in the gap (7) count as at its edge. That missed our pass mark, since it often mistook the change from one guest to another. As it's run here, 30 levels of 3d metals were 0.18 eV from measured ones on average, or 21% of their mean depth. Any that it didn't find in the gap (5) count as at its edge. The tests of the method as it's run here weren't blind: the calculation, and our rules for which values count, were refined after results on those cases had been seen, though nothing was fitted to them."}, "values": {"host_band_gap_eV": 5.29, "stable_charges": [2, 1, 0, -1, -2], "transition_levels": [{"charges": "+2/+1", "above_valence_band_eV": 0.49, "below_conduction_band_eV": 4.8}, {"charges": "+1/0", "above_valence_band_eV": 0.93, "below_conduction_band_eV": 4.35}, {"charges": "0/-1", "above_valence_band_eV": 1.52, "below_conduction_band_eV": 3.76}, {"charges": "-1/-2", "above_valence_band_eV": 4.39, "below_conduction_band_eV": 0.9}]}}, "DD-RSH-CAM": {"method": {"name": "DD-RSH-CAM supercell at one k-point, with the atoms relaxed from where r²SCAN left them after a search in PBEsol, and corrected for its size, with r²SCAN's changes of energy in a larger supercell of 144 atoms", "program": "Our DFT code, after the semilocal runs in VASP 6.6.1, with our own scripts for the search, the relaxations and the size correction", "known_error": "As it's run here, against 42 measured levels of 3d metals on a site (19 in Si or Ge), this method was 0.23 eV off on average, or 19% of the gap (89% at worst), where guessing mid-gap is 24% off. Any that it didn't find in the gap (7) count as at its edge. That missed our pass mark, since it often mistook the change from one guest to another. It gave no value for 3 more. As it's run here, 27 levels of 3d metals were 0.44 eV from measured ones on average, or 51% of their mean depth. We count that as a miss. Any that it didn't find in the gap (7) count as at its edge. It gave no value for 3 more, which may be the harder ones. The tests of the method as it's run here weren't blind: the calculation, and our rules for which values count, were refined after results on those cases had been seen, though nothing was fitted to them."}, "values": {"host_band_gap_eV": 6.33, "stable_charges": [2, 1, 0, -1, -2], "transition_levels": [{"charges": "+2/+1", "below_conduction_band_eV": 5.96}, {"charges": "+1/0", "below_conduction_band_eV": 5.51}, {"charges": "0/-1", "above_valence_band_eV": 1.46, "below_conduction_band_eV": 4.87}, {"charges": "-1/-2", "above_valence_band_eV": 4.87, "below_conduction_band_eV": 1.46}], "capture_of_a_carrier": {"charge_before": -2, "captures": "hole", "zero_phonon_line_eV": 4.87, "relaxation_energy_eV": 2.23, "mean_phonon_energy_meV": 50, "huang_rhys_factor": 44.7, "classical_barrier_to_nonradiative_capture_eV": 0.78, "emission_peak_if_radiative_eV": 2.64, "emission_width_at_300_K_eV": 0.91}}}}, "formation_energy_from_the_elements_in_mid_gap": {"about": "The guest comes from its element at 0 K, and any atom that it replaces returns to its own, so no compound limits their chemical potentials. The Fermi level is in the middle of HSE06's gap, and each method has its own lowest charge there. The elements have r²SCAN's structures and magnetic orders in each method, but for weak moments and moves worth under 0.05 eV, and any change that r²SCAN found in a larger supercell is added in each. Unless it's noted otherwise, the r²SCAN and rev-vdW-DF2 values are VASP's, shifted by our DFT code's difference from it on single points in r²SCAN. The HSE06 value comes from the same code and supercells as its levels, with no dispersion forces. The rev-vdW-DF2 value comes from single points in VASP on r²SCAN's structures and spins, at each charge within 0.5 eV of the lowest in r²SCAN. HSE06's and rev-vdW-DF2's formation energies haven't been checked against measurements. HSE06's value rests on elemental Cr and Zr, and a hybrid is poorly suited to a magnetic metal.", "r²SCAN": {"program": "VASP, shifted towards our DFT code", "charge": -1, "energy_eV": 5.39}, "HSE06": {"program": "our DFT code", "charge": -1, "energy_eV": 5.23, "by_charge_with_fermi_level_at_valence_band_top_eV": {"+2": 4.93, "+1": 5.42, "0": 6.35, "−1": 7.88, "−2": 12.26}}, "rev-vdW-DF2": {"program": "VASP, shifted towards our DFT code", "charge": -1, "energy_eV": 5.65}, "agreement": {"on_the_sign": "they agree", "spread_eV": 0.42, "spread_as_percent_of_the_mean_size": 8}}, "explaining_quantities": {"about": "These are for the first supercell, and the charges that came out stable, except those whose energy is only an estimate. Each functional relaxes from the last one's structure, and stops once it's predicted to gain under 8 meV more (16 in r²SCAN, after its first step), so distances may be a few hundredths of an Å off its own minimum, or still the last one's. One k-point can split bonds that should be equal, by as much as 6% for a soft centre in a narrow gap, and so a splitting of that size doesn't show a real distortion. A guest's move off its site may be false too. Orbitals are Kohn–Sham ones at the supercell's one k-point, which misses the band edges, and count from that functional's own valence-band top with no correction for the cell's charge, so they aren't transition levels. The nearest atoms needn't all be bonded.", "host_band_edges_on_r²SCAN's_structure_with_the_mean_potentials_aligned": {"r²SCAN": {"valence_band_top_eV": 0.0, "conduction_band_bottom_eV": 4.15}, "HSE06": {"valence_band_top_eV": -0.7, "conduction_band_bottom_eV": 4.51}}, "host_static_permittivity_in_r²SCAN_principal_values": [16.5, 21.0, 22.8], "r²SCAN": {"moments_and_shares": "within VASP's atomic spheres", "nearest_atoms_of_the_replaced_atom_Å": {"O": [2.06, 2.07, 2.15, 2.16, 2.17, 2.26, 2.26]}, "by_charge": {"+2": {"nearest_atoms_Å": {"O": [1.67, 1.72, 1.73, 1.91, 1.96, 2.39, 2.91]}, "guest_off_its_site_Å": 0.26, "largest_move_of_a_host_atom_Å": 0.65, "the_cell's_moment_μB": 0, "highest_filled_orbital": {"eV": -0.06, "percent_on_the_guest": 0}, "lowest_empty_orbital": {"eV": 1.12, "percent_on_the_guest": 71}}, "+1": {"no_atom_moved_in_this_functional": true, "nearest_atoms_Å": {"O": [1.68, 1.8, 1.85, 2.0, 2.05, 2.35, 2.84]}, "guest_off_its_site_Å": 0.28, "largest_move_of_a_host_atom_Å": 0.37, "the_cell's_moment_μB": 1, "moment_on_the_guest_μB": 1.12, "highest_filled_orbital": {"eV": 0.09, "percent_on_the_guest": 55}, "lowest_empty_orbital": {"eV": 1.11, "percent_on_the_guest": 67}}, "0": {"no_atom_moved_in_this_functional": true, "nearest_atoms_Å": {"O": [1.81, 1.82, 1.9, 2.05, 2.22, 2.3, 2.78]}, "guest_off_its_site_Å": 0.29, "largest_move_of_a_host_atom_Å": 0.27, "the_cell's_moment_μB": 2, "moment_on_the_guest_μB": 1.93, "highest_filled_orbital": {"eV": 0.41, "percent_on_the_guest": 63}, "lowest_empty_orbital": {"eV": 1.43, "percent_on_the_guest": 71}}, "-1": {"no_atom_moved_in_this_functional": true, "nearest_atoms_Å": {"O": [1.91, 1.92, 2.02, 2.1, 2.14, 2.25, 2.77]}, "guest_off_its_site_Å": 0.27, "largest_move_of_a_host_atom_Å": 0.25, "the_cell's_moment_μB": 3, "moment_on_the_guest_μB": 2.65, "highest_filled_orbital": {"eV": 1.08, "percent_on_the_guest": 75}, "lowest_empty_orbital": {"eV": 3.99, "percent_on_the_guest": 61}}, "-2": {"nearest_atoms_Å": {"O": [1.96, 1.98, 2.03, 2.12, 2.64, 2.73, 2.78]}, "guest_off_its_site_Å": 0.5, "largest_move_of_a_host_atom_Å": 0.2, "the_cell's_moment_μB": 4, "moment_on_the_guest_μB": 3.3, "highest_filled_orbital": {"eV": 2.8, "percent_on_the_guest": 84}, "lowest_empty_orbital": {"eV": 4.34, "percent_on_the_guest": 1}}}}, "HSE06": {"moments_and_shares": "Hirshfeld's and Voronoi's, in our DFT code", "nearest_atoms_of_the_replaced_atom_Å": {"O": [2.06, 2.06, 2.15, 2.15, 2.17, 2.26, 2.27]}, "by_charge": {"+2": {"nearest_atoms_Å": {"O": [1.61, 1.68, 1.69, 1.9, 1.95, 2.49, 2.92]}, "guest_off_its_site_Å": 0.27, "largest_move_of_a_host_atom_Å": 0.71, "the_cell's_moment_μB": 0, "highest_filled_orbital": {"eV": -0.07, "percent_on_the_guest": 0}, "lowest_empty_orbital": {"eV": 2.46, "percent_on_the_guest": 62}}, "+1": {"nearest_atoms_Å": {"O": [1.61, 1.77, 1.83, 1.99, 2.04, 2.4, 2.88]}, "guest_off_its_site_Å": 0.29, "largest_move_of_a_host_atom_Å": 0.42, "the_cell's_moment_μB": 1, "moment_on_the_guest_μB": 1.1, "highest_filled_orbital": {"eV": -0.06, "percent_on_the_guest": 0}, "lowest_empty_orbital": {"eV": 2.6, "percent_on_the_guest": 61}}, "0": {"nearest_atoms_Å": {"O": [1.8, 1.81, 1.88, 2.04, 2.23, 2.3, 2.79]}, "guest_off_its_site_Å": 0.29, "largest_move_of_a_host_atom_Å": 0.28, "the_cell's_moment_μB": 2, "moment_on_the_guest_μB": 1.98, "highest_filled_orbital": {"eV": -0.02, "percent_on_the_guest": 1}, "lowest_empty_orbital": {"eV": 2.78, "percent_on_the_guest": 66}}, "-1": {"nearest_atoms_Å": {"O": [1.92, 1.93, 2.04, 2.11, 2.14, 2.26, 2.78]}, "guest_off_its_site_Å": 0.27, "largest_move_of_a_host_atom_Å": 0.26, "the_cell's_moment_μB": 3, "moment_on_the_guest_μB": 2.8, "highest_filled_orbital": {"eV": 0.33, "percent_on_the_guest": 50}, "lowest_empty_orbital": {"eV": 5.17, "percent_on_the_guest": 50}}, "-2": {"nearest_atoms_Å": {"O": [1.98, 2.0, 2.05, 2.13, 2.65, 2.76, 2.78]}, "guest_off_its_site_Å": 0.5, "largest_move_of_a_host_atom_Å": 0.21, "the_cell's_moment_μB": 4, "moment_on_the_guest_μB": 3.61, "highest_filled_orbital": {"eV": 2.29, "percent_on_the_guest": 76}, "lowest_empty_orbital": {"eV": 5.47, "percent_on_the_guest": 0}}}}, "DD-RSH-CAM": {"moments_and_shares": "Hirshfeld's and Voronoi's, in our DFT code", "nearest_atoms_of_the_replaced_atom_Å": {"O": [2.05, 2.07, 2.14, 2.14, 2.16, 2.27, 2.29]}, "by_charge": {"+2": {"nearest_atoms_Å": {"O": [1.59, 1.66, 1.69, 1.89, 1.92, 2.59, 2.92]}, "guest_off_its_site_Å": 0.27, "largest_move_of_a_host_atom_Å": 0.76, "the_cell's_moment_μB": 0, "highest_filled_orbital": {"eV": -0.08, "percent_on_the_guest": 0}, "lowest_empty_orbital": {"eV": 3.66, "percent_on_the_guest": 63}}, "0": {"nearest_atoms_Å": {"O": [1.79, 1.79, 1.87, 2.0, 2.26, 2.29, 2.81]}, "guest_off_its_site_Å": 0.29, "largest_move_of_a_host_atom_Å": 0.29, "the_cell's_moment_μB": 2, "moment_on_the_guest_μB": 2.04, "highest_filled_orbital": {"eV": -0.02, "percent_on_the_guest": 0}, "lowest_empty_orbital": {"eV": 3.99, "percent_on_the_guest": 66}}, "-1": {"nearest_atoms_Å": {"O": [1.93, 1.93, 2.05, 2.12, 2.12, 2.25, 2.8]}, "guest_off_its_site_Å": 0.27, "largest_move_of_a_host_atom_Å": 0.28, "the_cell's_moment_μB": 3, "moment_on_the_guest_μB": 2.84, "highest_filled_orbital": {"eV": 0.02, "percent_on_the_guest": 0}, "lowest_empty_orbital": {"eV": 6.47, "percent_on_the_guest": 20}}, "-2": {"nearest_atoms_Å": {"O": [2.0, 2.01, 2.06, 2.14, 2.64, 2.77, 2.78]}, "guest_off_its_site_Å": 0.49, "largest_move_of_a_host_atom_Å": 0.22, "the_cell's_moment_μB": 4, "moment_on_the_guest_μB": 3.67, "highest_filled_orbital": {"eV": 1.61, "percent_on_the_guest": 73}, "lowest_empty_orbital": {"eV": 6.52, "percent_on_the_guest": 0}}}}}, "structure": {"host": {"relaxed_in": "r²SCAN", "relaxed_by": "our DFT code", "cell": {"a": 5.153, "b": 5.225, "c": 5.33, "beta": 99.41}, "sites": [["Zr", "4e", 0.2239, 0.0421, 0.2903], ["O", "4e", 0.0504, 0.7427, 0.5221], ["O", "4e", 0.4311, 0.167, 0.6554]], "starting_structure": "a measured one from the Crystallography Open Database"}, "defect_in_r²SCAN": {"supercell_vectors_Å": [[6.014, -5.225, -5.27], [6.014, 5.225, -5.27], [3.43, 0.0, 10.51]], "the_16_nearest_atoms_from_the_guest_by_charge_Å": {"+2": [["O", 0.76, 1.26, -0.79], ["O", 1.34, -1.06, 0.2], ["O", -0.81, -0.95, -1.19], ["O", 0.5, 0.55, 1.75], ["O", -1.56, 0.98, 0.67], ["O", -1.32, -1.63, 1.15], ["O", -1.51, 1.35, -2.09], ["Zr", 2.32, -0.42, 2.14], ["Zr", -0.63, 2.2, 2.42], ["Zr", -2.87, -0.5, 2.06], ["O", 1.11, -1.95, 2.78], ["Zr", -2.43, -2.57, -0.51], ["O", 3.31, 1.12, 0.81], ["O", 1.91, -1.86, -2.41], ["Zr", -2.42, 2.61, -0.64], ["Zr", 0.16, 2.24, -2.9]], "+1": [["O", 0.79, 1.24, -0.82], ["O", 1.38, -1.14, 0.17], ["O", 0.5, 0.54, 1.7], ["O", -0.84, -1.2, -1.36], ["O", -1.64, 1.01, 0.69], ["O", -1.31, -1.59, 1.12], ["O", -1.48, 1.29, -2.05], ["Zr", 2.32, -0.46, 2.08], ["Zr", -0.66, 2.17, 2.41], ["Zr", -2.39, -2.53, -0.55], ["O", 1.09, -1.95, 2.77], ["Zr", -2.89, -0.48, 2.04], ["O", 3.31, 1.1, 0.79], ["Zr", -2.42, 2.58, -0.63], ["Zr", 0.15, 2.21, -2.9], ["O", 1.93, -1.91, -2.46]], "0": [["O", 1.42, -1.12, 0.11], ["O", 0.86, 1.35, -0.86], ["O", 0.62, 0.66, 1.67], ["O", -1.63, 1.02, 0.7], ["O", -1.23, -1.54, 1.01], ["O", -0.83, -1.39, -1.62], ["O", -1.47, 1.2, -2.04], ["Zr", 2.34, -0.45, 2.01], ["Zr", -0.62, 2.16, 2.38], ["Zr", -2.86, -0.47, 1.99], ["O", 1.12, -1.95, 2.7], ["Zr", -2.36, -2.54, -0.65], ["Zr", -2.39, 2.55, -0.67], ["Zr", 0.19, 2.14, -2.88], ["O", 3.38, 1.09, 0.74], ["O", 1.97, -1.94, -2.54]], "-1": [["O", 1.61, -1.02, 0.06], ["O", 0.66, 0.71, 1.66], ["O", 0.99, 1.5, -0.91], ["O", -1.14, -1.46, 0.98], ["O", -1.65, 1.15, 0.73], ["O", -0.76, -1.33, -1.65], ["O", -1.39, 1.26, -2.04], ["Zr", 2.4, -0.37, 1.96], ["Zr", -0.55, 2.23, 2.36], ["Zr", -2.77, -0.37, 1.97], ["Zr", -2.29, -2.47, -0.67], ["O", 1.19, -1.88, 2.68], ["Zr", -2.3, 2.63, -0.67], ["Zr", 0.3, 2.19, -2.85], ["O", -3.55, -1.04, 0.09], ["O", 3.47, 1.18, 0.73]], "-2": [["O", 0.99, 1.68, -0.25], ["O", 1.57, -1.0, 0.69], ["O", -0.9, -1.51, -1.01], ["O", -1.36, 1.1, -1.2], ["O", 0.55, 0.73, 2.48], ["O", -1.39, -1.61, 1.71], ["O", -1.94, 1.26, 1.55], ["Zr", 0.26, 2.22, -2.16], ["Zr", -2.0, -0.39, -2.59], ["O", 1.43, 0.7, -2.9], ["O", 1.96, -1.93, -1.92], ["Zr", 2.2, -0.36, 2.6], ["Zr", -2.42, -2.53, 0.04], ["Zr", -2.4, 2.6, 0.06], ["Zr", 2.7, -2.53, 0.03], ["Zr", 0.21, -3.01, -2.18]]}}}, "notes": {"on all the methods": ["Charges from +2 to −2 were calculated, in a supercell of 72 atoms whose images lie 9.6 Å apart. There, at one mean-value k-point, away from Γ, VASP relaxed 124 defect structures with PBEsol, and then, with r²SCAN, the best at each charge that the defect held. A relaxation stops, often at its first step in the second functional, once it is predicted to gain under 4 meV more in the first or 8 meV in the second (16 after its first step), and that gain is counted. One that runs out of steps may have up to 50 meV left. The size correction (after Kumagai and Oba) uses a static permittivity of 17 to 23 by axis. Of the structures in PBEsol, 36 began from random distortions, at charges of +2, +1, 0, −1 and −2. Where PBEsol left other forms near the best there, the lowest few were relaxed in r²SCAN too. Next, two in PBEsol began from the best structure of a nearby charge. Last, at +1, 16 in PBEsol began with two of the host's O atoms joined. That stage, with its finds carried to nearby charges, lowered the first supercell's own state by 0.07 eV at −2. Since the first supercell's size can decide between close structures, one more of them, at a charge of +1, was relaxed in r²SCAN in a larger one too. No clearly lower state came of that.", "Only the nearest neighbours are listed, so longer bonds may be left out.", "Every value leaves out spin–orbit coupling, which in r²SCAN hardly changes the host's gap.", "The host was relaxed with its symmetry kept. On a coarser k-mesh that both codes took, VASP's gap with the supercell's PAW files differs from our DFT code's in HSE06 by +0.003 eV (+0.1%), and in DD-RSH-CAM by +0.014 eV (+0.2%).", "DD-RSH-CAM's share of exact exchange comes from the electronic permittivity in r²SCAN, and wasn't made self-consistent. Fitted to the screening in the random-phase approximation on r²SCAN's bands, its inverse range is 1.47 Å⁻¹.", "The search can still miss a lower structure. In 91 settled defects of a random sample, twelve further random starting structures at each charge that they held lowered the least energy at some Fermi level by over 0.1 eV in 11, in r²SCAN's first supercell. The median of those falls was 0.4 eV (17% of the gap), and the largest 1.9 eV. Counting unstable charges too, 27 of 424 states fell by over 0.1 eV. This record's values include no such further random structures.", "At a charge of −2, the stage with random starts replaced the search's earlier state, for a gain of under 0.5 eV. That earlier state didn't go on to any larger supercell or hybrid, where it could be the lower. ", "To scale any error here, 0.1 eV is 1.9% of this crystal's gap in HSE06. The tests and other runs of ours that the methods' notes cite mostly used earlier builds of the programs."], "on r²SCAN": ["Aligned by the mean electrostatic potential, HSE06's valence-band top lies 0.70 eV below r²SCAN's, and its conduction-band bottom 0.36 eV above r²SCAN's, whose gap is 4.15 eV with the supercell's settings. Unless it is said below, a deep level stays put while those edges move, so its depth changes by that edge's shift.", "With r²SCAN, VASP also relaxed the states that are stable or nearly so in a larger supercell, of 144 atoms whose images lie 12.5 Å apart, and corrected them likewise. That changed their energies by +0.11 eV at +2, +0.04 eV at +1, 0.00 eV at 0, +0.03 eV at −1 and +0.04 eV at −2. The results include those changes, while the structures and the relaxation that follows a capture are the first cell's. Any other charge takes the change of the nearest one that was repeated. Counting from the valence-band top, the first cell alone gave (+2/+1) at 1.05 eV; (+1/0) at 1.37 eV; (0/−1) at 1.89 eV; (−1/−2) at 4.65 eV.", "At a charge of +2, it has 6 O at 1.67 to 2.39 Å, where Zr had 7 O at 2.05 to 2.27 Å (of which 1 O is now 2.91 Å away), and lies 0.3 Å off the site. At a charge of +1, with one unpaired electron and 82% of the atoms' spin on one Cr, it has 6 O at 1.68 to 2.35 Å, where Zr had 7 O at 2.05 to 2.27 Å (of which 1 O is now 2.84 Å away), and lies 0.3 Å off the site. At a charge of 0, with two unpaired electrons and 90% of the atoms' spin on one Cr, it has 6 O at 1.81 to 2.30 Å, where Zr had 7 O at 2.05 to 2.27 Å (of which 1 O is now 2.78 Å away), and lies 0.3 Å off the site. At a charge of −1, with three unpaired electrons and 97% of the atoms' spin on one Cr, it has 6 O at 1.91 to 2.25 Å, where Zr had 7 O at 2.05 to 2.27 Å (of which 1 O is now 2.77 Å away), and lies 0.3 Å off the site. At a charge of −2, with four unpaired electrons and 95% of the atoms' spin on one Cr, it has 4 O at 1.96 to 2.12 Å, where Zr had 7 O at 2.05 to 2.27 Å (of which 3 O are now 2.64 to 2.78 Å away), and lies 0.5 Å off the site.", "At a charge of 0 the defect can capture an electron from the conduction-band bottom, which frees 3.29 eV. The atoms then move, by 1.7 amu^½ Å in mass-weighted distance, and give 1.08 eV to phonons, so the emission peaks at 2.21 eV. Of that relaxation, 0.32 eV is the correction for the cell's size, mostly for the ions' polarisation beyond it. The motion and its forces are only those within the cell. By the forces that set off that motion, the phonons' mean energy is 73 meV, and so the Huang–Rhys factor is 15. That makes the band 0.66 eV wide at half its height in the cold, and 0.70 eV at 300 K. The two states' parabolas cross 1.1 eV up, which is the classical barrier to capture without light. Any error in HSE06's gap passes into these energies. Stiff modes rule the phonons' mean energy, so the Huang–Rhys factor is a lower bound. This isn't the light of a transition within Cr's own d or f shells, which wasn't calculated. In our tests of an earlier version of this method in GaN, emission peaks were 0.15 to 0.9 eV too low, or 4 to 26% of its gap.", "At a charge of 0 and −2 at least one starting structure didn't settle, or moved atoms too far out for this cell, and is left out. Where Cr has a partly filled d or f shell, its levels are less sure, since r²SCAN misplaces such a shell.", "O₂ is taken as no richer than at 1000 K and 1 bar, and all else is at 0 K.", "HSE06 often makes so wide a gap too narrow, by a few tenths of an eV or, in the widest, by over 2 eV, so levels may lie further from one edge or both than is given, and one just inside the true gap may be missed. The edges' error also passes into the formation energies of charged states, and of those with a shallow or localised carrier.", "The chemical potentials rest on energies at 0 K in r²SCAN, by our DFT code, of the elements, the host and any competing phases, each relaxed within its symmetry and searched for lower magnetic states in small cells. Those phases were picked from lists of known and predicted crystals by earlier calculations and learned potentials' estimates, so one may have been missed. Unmeasured cells that seem to be only the host with a little of the guest weren't counted."], "on HSE06": ["Our DFT code then relaxed the perfect cell and five of the defect's structures in HSE06, on the same lattice. The perfect cell's atoms moved by up to 0.01 Å, which gained 0.04 eV, and the defect's structures were given the same moves beforehand. The valence-band top and the gap of 5.29 eV are HSE06's by our DFT code for the crystal's own cell, whose atoms were relaxed likewise, but on a k-mesh and with its symmetry kept. That widened the gap by 0.08 eV.", "At each structure's end our DFT code searched for a lower electronic state, with the net spin free. The atoms were held in that search, so it can miss a state that is lower only once they have moved. For the states that count it found none more than 0.03 eV lower.", "With r²SCAN, VASP also relaxed the states that are stable or nearly so in a larger supercell, of 144 atoms whose images lie 12.5 Å apart, and corrected them likewise. That changed their energies by +0.11 eV at +2, +0.04 eV at +1, 0.00 eV at 0, +0.03 eV at −1 and +0.04 eV at −2. HSE06 wasn't run in that cell, and its energies at those charges are given the same changes. Any other charge takes the change of the nearest one that was repeated.", "Counting from the valence-band top, the study from r²SCAN's energies, in HSE06's gap of 5.21 eV on r²SCAN's structure, has (+2/+1) at 0.99 eV; (+1/0) at 1.32 eV; (0/−1) at 1.92 eV; (−1/−2) at 4.67 eV.", "At a charge of +2, it has 5 O at 1.61 to 1.95 Å, where Zr had 7 O at 2.05 to 2.27 Å (of which 2 O are now 2.49 to 2.92 Å away), and lies 0.3 Å off the site, and one O atom has moved 0.7 Å towards the defect's site. At a charge of +1, with one unpaired electron and 84% of the atoms' spin on one Cr, it has 6 O at 1.61 to 2.40 Å, where Zr had 7 O at 2.05 to 2.27 Å (of which 1 O is now 2.88 Å away), and lies 0.3 Å off the site. At a charge of 0, with two unpaired electrons and 92% of the atoms' spin on one Cr, it has 6 O at 1.80 to 2.30 Å, where Zr had 7 O at 2.05 to 2.27 Å (of which 1 O is now 2.79 Å away), and lies 0.3 Å off the site. At a charge of −1, with three unpaired electrons and 93% of the atoms' spin on one Cr, it has 6 O at 1.92 to 2.26 Å, where Zr had 7 O at 2.05 to 2.27 Å (of which 1 O is now 2.78 Å away), and lies 0.3 Å off the site. At a charge of −2, with four unpaired electrons and 90% of the atoms' spin on one Cr, it has 4 O at 1.98 to 2.13 Å, where Zr had 7 O at 2.05 to 2.27 Å (of which 3 O are now 2.65 to 2.78 Å away), and lies 0.5 Å off the site.", "The defect's own relaxation in HSE06 gained 0.12 eV at +2, 0.09 eV at +1, 0.02 eV at 0, 0.02 eV at −1 and 0.03 eV at −2.", "Of that relaxation, 0.35 eV is the correction for the cell's size, mostly for the ions' polarisation beyond it. The motion and its forces are only those within the cell. By the forces that set off that motion, the phonons' mean energy is 78 meV, and so the Huang–Rhys factor is 16. That makes the band 0.74 eV wide at half its height in the cold, and 0.77 eV at 300 K. The two states' parabolas cross 1.2 eV up, which is the classical barrier to capture without light. Any error in HSE06's gap passes into these energies. Stiff modes rule the phonons' mean energy, so the Huang–Rhys factor is a lower bound. This isn't the light of a transition within Cr's own d or f shells, which wasn't calculated. This hybrid's light, as it's calculated here, wasn't checked against measurement.", "At a charge of 0 and −2 at least one starting structure didn't settle, or moved atoms too far out for this cell, and is left out. Where Cr has a partly filled d or f shell, its levels are less sure, since its starting structures and spins come from semilocal functionals, and a hybrid too can misplace such a shell.", "HSE06 often makes so wide a gap too narrow, by a few tenths of an eV or, in the widest, by over 2 eV, so levels may lie further from one edge or both than is given, and one just inside the true gap may be missed."], "on DD-RSH-CAM": ["Our DFT code then relaxed the perfect cell and five of the defect's structures in DD-RSH-CAM, on the same lattice. The perfect cell's atoms moved by up to 0.06 Å, which gained 0.17 eV, and the defect's structures were given the same moves beforehand. The valence-band top and the gap of 6.33 eV are DD-RSH-CAM's by our DFT code for the crystal's own cell, whose atoms were relaxed likewise, but on a k-mesh and with its symmetry kept. That widened the gap by 0.17 eV. DD-RSH-CAM's share of exact exchange falls from 100% at short range to 21% at long range, which is the inverse of the crystal's electronic permittivity, and is half way between at 0.3 Å. Where a band edge is made of d levels whose shell isn't full, DD-RSH-CAM's gap can be far too wide: by 1 to 3 eV in the monoxides from MnO to NiO (Liu et al., 2020, J. Phys.: Condens. Matter 32, 015502). In our tests it is 0.7 eV too wide in TiO₂, whose shell is empty, and in LiCoO₂, whose cobalt has no moment, it is 6.5 eV where HSE06 gives 4.2.", "At each structure's end our DFT code searched for a lower electronic state, with the net spin free. The atoms were held in that search, so it can miss a state that is lower only once they have moved. For the states that count it found none more than 0.03 eV lower.", "With r²SCAN, VASP also relaxed the states that are stable or nearly so in a larger supercell, of 144 atoms whose images lie 12.5 Å apart, and corrected them likewise. That changed their energies by +0.11 eV at +2, +0.04 eV at +1, 0.00 eV at 0, +0.03 eV at −1 and +0.04 eV at −2. DD-RSH-CAM wasn't run in that cell, and its energies at those charges are given the same changes. Any other charge takes the change of the nearest one that was repeated.", "As the Fermi level rises through the gap, the defect's charge goes from +2 to +1, then 0, then −1, then −2. (+2/+1) lies 0.37 eV above the valence-band top and 5.96 eV below the conduction-band bottom. (+1/0) lies 0.82 eV above the valence-band top and 5.51 eV below the conduction-band bottom. (0/−1) lies 1.46 eV above the valence-band top and 4.87 eV below the conduction-band bottom. (−1/−2) lies 4.87 eV above the valence-band top and 1.46 eV below the conduction-band bottom.", "Counting from the valence-band top, the study from r²SCAN's energies, in HSE06's gap of 5.2 eV, has (+2/+1) at 0.99 eV; (+1/0) at 1.32 eV; (0/−1) at 1.92 eV; (−1/−2) at 4.67 eV. That puts (+2/+1) 4.22 eV, (+1/0) 3.88 eV, (0/−1) 3.29 eV and (−1/−2) 0.54 eV below HSE06's conduction-band bottom.", "At a charge of 0, with two unpaired electrons and 91% of the atoms' spin on one Cr, it has 6 O at 1.79 to 2.29 Å, where Zr had 7 O at 2.05 to 2.30 Å (of which 1 O is now 2.81 Å away), and lies 0.3 Å off the site. At a charge of −1, with three unpaired electrons and 95% of the atoms' spin on one Cr, it has 6 O at 1.93 to 2.25 Å, where Zr had 7 O at 2.05 to 2.30 Å (of which 1 O is now 2.80 Å away), and lies 0.3 Å off the site. At a charge of −2, with four unpaired electrons and 92% of the atoms' spin on one Cr, it has 4 O at 2.00 to 2.14 Å, where Zr had 7 O at 2.05 to 2.30 Å (of which 3 O are now 2.64 to 2.78 Å away), and lies 0.5 Å off the site.", "The defect's own relaxation in DD-RSH-CAM gained 0.32 eV at +2, 0.18 eV at +1, 0.03 eV at 0, 0.03 eV at −1 and 0.06 eV at −2.", "At a charge of −2 the defect can capture a hole from the valence-band top, which frees 4.87 eV. The atoms then move, by 6.0 amu^½ Å in mass-weighted distance, and give 2.23 eV to phonons, so the emission peaks at 2.64 eV. Of that relaxation, 0.33 eV is the correction for the cell's size, mostly for the ions' polarisation beyond it. The motion and its forces are only those within the cell. By the forces that set off that motion, the phonons' mean energy is 50 meV, and so the Huang–Rhys factor is 45. That makes the band 0.79 eV wide at half its height in the cold, and 0.91 eV at 300 K. The two states' parabolas cross 0.78 eV up, which is the classical barrier to capture without light. Any error in DD-RSH-CAM's gap passes into these energies. Stiff modes rule the phonons' mean energy, so the Huang–Rhys factor is a lower bound. This isn't the light of a transition within Cr's own d or f shells, which wasn't calculated. This hybrid's light, as it's calculated here, wasn't checked against measurement.", "At a charge of 0 and −2 at least one starting structure didn't settle, or moved atoms too far out for this cell, and is left out. Where Cr has a partly filled d or f shell, its levels are less sure, since its starting structures and spins come from semilocal functionals, and a hybrid too can misplace such a shell."]}, "run_times": ["HSE06 single point, with a search for lower states, in our DFT code, 2 runs (72 atoms): 295 to 432 s each on 8 vCPUs (AMD EPYC, Intel Xeon).", "HSE06 relaxation, with a search for lower states, in our DFT code, 6 runs (72 atoms): 188 to 1,624 s each on 8 vCPUs (AMD EPYC, Intel Xeon).", "HSE06 band edges of the host in our DFT code (12 atoms): 12 s on 16 vCPUs (AMD EPYC).", "HSE06 relaxation of the host's own cell in our DFT code (12 atoms): 41 s on 8 vCPUs (AMD EPYC).", "HSE06 band edges of the host in our DFT code (12 atoms): 31 s on 8 vCPUs (Intel Xeon).", "DD-RSH-CAM single point, with a search for lower states, in our DFT code, 2 runs (72 atoms): 439 to 2,278 s each on 8 vCPUs (AMD EPYC, Intel Xeon).", "DD-RSH-CAM relaxation, with a search for lower states, in our DFT code, 6 runs (72 atoms): 479 to 3,274 s each on 8 vCPUs (AMD EPYC, Intel Xeon).", "DD-RSH-CAM band edges of the host in our DFT code (12 atoms): 20 s on 16 vCPUs (AMD EPYC).", "DD-RSH-CAM relaxation of the host's own cell in our DFT code (12 atoms): 230 s on 8 vCPUs (Intel Xeon).", "DD-RSH-CAM band edges of the host in our DFT code (12 atoms): 51 s on 8 vCPUs (AMD EPYC).", "HSE06 single point of a reference in our DFT code, 2 runs (2 atoms): 29 to 41 s each on 8 vCPUs (AMD EPYC).", "r²SCAN single point, with a search for lower states, in our DFT code, 6 runs (72 atoms): 36 to 149 s each on 8 vCPUs (AMD EPYC, Intel Xeon).", "r²SCAN single point of a reference in our DFT code, 2 runs (2 atoms): 8 s each on 8 vCPUs (AMD EPYC).", "G₀W₀ of the host in our DFT code (12 atoms): 22 s on 16 vCPUs (AMD EPYC).", "G₀W₀ of a doped supercell in our DFT code (72 atoms): 52 s on 16 vCPUs (AMD EPYC)."]}